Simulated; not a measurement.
{"formula": "Hf4NbN5", "space_group": "I4/m", "property": "electric field gradients and quadrupole couplings", "method": {"name": "r²SCAN", "program": "dft", "known_error": "In our tests on 74 crystals, 83 quadrupole couplings of various elements lay typically 10% from the measured ones, and within 25% four times in five, though small ones can be far off."}, "notes": ["The gradients are for atoms at rest. Vzz is the tensor's principal value of largest size. A coupling is the size of eQVzz/h, for the isotope's tabulated quadrupole moment Q (Stone, IAEA, INDC(NDS)-0833, 2021). A site's number counts its element's sites in the structure's order.", "Spin–orbit coupling is left out, which can move the gradients at and beside Hf. In our tests it moved some heavy elements' by next to nothing, and Bi's in Bi₂Se₃ by over half."], "caution": "Some of these results are doubtful; see the notes after them.", "structure": {"cell": {"a": 7.131, "c": 4.502}, "sites": [["Hf", "8h", 0.2002, 0.3919, 0], ["Nb", "2a", 0, 0, 0], ["N", "2b", 0, 0, 0.5], ["N", "8h", 0.1015, 0.6907, 0]], "relaxed_in": "r²SCAN", "starting_structure": "a calculated one from the Alexandria database"}, "values": {"sites": {"Hf": {"Vzz_1e21_V_per_m2": -3.75, "asymmetry": 0.82, "isotope": "177Hf", "quadrupole_coupling_size_MHz": 306, "highest_NQR_line_MHz": 60.8}, "Nb": {"Vzz_1e21_V_per_m2": -0.27, "asymmetry": 0.0, "Vzz_axis": "along c (towards a neighbouring N)", "isotope": "93Nb", "quadrupole_coupling_size_MHz": 2.1, "highest_NQR_line_MHz": 0.35}, "N1": {"Vzz_1e21_V_per_m2": 0.98, "asymmetry": 0.0, "isotope": "14N", "quadrupole_coupling_size_MHz": 0.483, "highest_NQR_line_MHz": 0.362}, "N2": {"Vzz_1e21_V_per_m2": 1.28, "asymmetry": 0.52, "isotope": "14N", "quadrupole_coupling_size_MHz": 0.634, "highest_NQR_line_MHz": 0.557}}}, "ground_state": {"method": "r²SCAN", "program": "dft", "energy_above_hull_meV_per_atom": 47, "magnetic_order": "none"}, "notes_on_the_results": {"notes": ["By Löwdin's projections, Nb's d orbitals hold 4.07 electrons, and dxy + dx²−y² − (dxz + dyz)/2 − dz² is +0.21, with z along the axis of Vzz. These counts move charge from anions to cations, so they compare only between sites with like neighbours, and to about 0.03 electron. A positive imbalance makes Vzz more positive, but uneven p orbitals, which aren't counted, often outweigh it.", "At Hf, N1 and N2, a coarser mesh of k-points may change the gradient by up to a quarter, or by 0.04 × 10²¹ V/m² where it is small.", "Where the asymmetry is near 1, Vzz's sign and axis say little."]}, "run_times": {"this_property": ["r²SCAN single point with electric field gradients, 2 runs (10 atoms): 12 s (2,048 k-points) and 23 s (4,000 k-points) on 16 vCPUs (AMD EPYC).", "r²SCAN single point (10 atoms, 768 k-points): 31 s on 4 vCPUs (AMD EPYC).", "Together these used 11 vCPU-minutes."]}}